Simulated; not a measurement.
{"formula": "Sr2Sn3", "space_group": "P4/mbm", "property": "electric field gradients and quadrupole couplings", "method": {"name": "r²SCAN", "program": "dft", "known_error": "In our tests on 74 crystals, 83 quadrupole couplings of various elements lay typically 10% from the measured ones, and within 25% four times in five, though small ones can be far off."}, "notes": ["The gradients are for atoms at rest. Vzz is the tensor's principal value of largest size. A coupling is the size of eQVzz/h, for the isotope's tabulated quadrupole moment Q (Stone, IAEA, INDC(NDS)-0833, 2021). A site's number counts its element's sites in the structure's order.", "Spin–orbit coupling is left out, which can move the gradients at and beside Sn. In our tests it moved some heavy elements' by next to nothing, and Bi's in Bi₂Se₃ by over half."], "caution": "Some of these results are doubtful; see the notes after them.", "values": {"sites": {"Sr": {"Vzz_1e21_V_per_m2": 3.8, "asymmetry": 0.41, "Vzz_axis": "at right angles to c", "isotope": "87Sr", "quadrupole_coupling_size_MHz": 28.0, "highest_NQR_line_MHz": 4.6}, "Sn1": {"Vzz_1e21_V_per_m2": -16.9, "asymmetry": 0.0}, "Sn2": {"Vzz_1e21_V_per_m2": -20.0, "asymmetry": 0.35}}}, "structure": {"cell": {"a": 8.087, "c": 4.973}, "sites": [["Sr", "4g", 0.175, 0.675, 0], ["Sn", "2b", 0, 0, 0.5], ["Sn", "4h", 0.3736, 0.8736, 0.5]], "relaxed_in": "r²SCAN", "starting_structure": "a calculated one from the Alexandria database"}, "ground_state": {"method": "r²SCAN", "program": "dft", "energy_above_hull_meV_per_atom": 54, "magnetic_order": "none"}, "notes_on_the_results": {"notes": ["At Sn1 and Sn2, a coarser mesh of k-points may change the gradient by up to a quarter, or by 0.04 × 10²¹ V/m² where it is small."]}, "run_times": {"this_property": ["r²SCAN single point with electric field gradients, 2 runs (10 atoms): 9 s (576 k-points) and 17 s (1,176 k-points) on 16 vCPUs (AMD EPYC)."]}}